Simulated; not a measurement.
{"formula": "LaY3Mn4Si4", "space_group": "P4mm", "property": "relaxed structure and formation energy", "method": {"name": "r²SCAN", "program": "dft", "known_error": "On magnetic metals in our tests, it missed measured formation enthalpies by 0.08 eV per atom and volumes by 2% on average. Its competing phases and elements may have used any of our builds. Put on one zero, their energies agreed within 0.13 meV per atom in nine of ten, but about one magnetic run in fifty ended in another state."}, "notes": ["A learned potential took the relaxation's first steps, and DFT finished it. No distortion of lower symmetry was looked for, except any that an order of spins or orbitals brings, so the crystal may be unstable against one.", "The hull is built from a list of measured and predicted phases of these elements, in the same method. Most of those were relaxed by a learned potential and then loosely by DFT, which in a few left the potential's cell as it was.", "In our tests the cohesive energies of 22 transition metals missed by 0.4 eV per atom on average, and a compound carries its elements' errors in proportion.", "The states at the Fermi level are averaged over about 0.1 eV.", "A label such as Y1 counts that element's sites, in the structure's order.", "Our list of phases has no other structure of this formula, so none was compared.", "r²SCAN can give a metal moments that are too large, or that the real one lacks, and can choose the wrong order.", "r²SCAN's large moments on Mn made several metals' volumes over 5% too large in our tests."], "values": {"formation_energy_eV_per_atom": -0.645, "energy_above_hull_meV_per_atom": 12, "cohesive_energy_eV_per_atom": 4.64, "band_gap_eV": 0.0, "states_at_fermi_level_per_eV_per_atom": 0.42, "unenhanced_sommerfeld_coefficient_mJ_per_K2_per_mol_of_atoms": 0.99, "density_g_per_cm3": 5.09, "volume_Å3_per_atom": 20.06, "magnetic_order": "antiferromagnetic", "kind_of_order_is_decided_in_this_method": true, "net_moment_μB_per_formula_unit": 0.0, "dimensions_of_bonding": 3, "is_polar": true, "nearest_neighbours_Å": {"Mn–Si": 2.53, "Y–Si": 3.01, "La–Si": 3.07}, "neighbours": {"La": "5 Si (4 at 3.07 and 1 at 3.31 Å), 4 Mn at 3.29 Å and 4 Y at 3.76 Å", "Y1 and Y3": "5 Si at 3.01 to 3.09 Å, 4 Mn at 3.18 Å and 4 Y at 3.62 Å", "Y2": "5 Si (4 at 3.01 and 1 at 3.51 Å), 4 Mn at 3.17 Å and 4 La at 3.76 Å [1 more Si at 4.00 Å]", "Mn1": "4 Si (2 at 2.55 and 2 at 2.57 Å), 4 Mn at 2.88 Å and 4 Y (2 at 3.17 and 2 at 3.18 Å)", "Mn2": "4 Si (2 at 2.53 and 2 at 2.56 Å), 4 Mn at 2.88 Å, 2 Y at 3.18 Å and 2 La at 3.29 Å", "Si1": "4 Mn at 2.55 Å, 4 Y at 3.01 Å and 1 La at 3.31 Å", "Si2 and Si3": "4 Mn at 2.56 to 2.57 Å and 5 Y at 3.01 to 3.09 Å", "Si4": "4 Mn at 2.53 Å, 4 La at 3.07 Å and 1 Y at 3.51 Å [1 more Y at 3.96 Å]"}, "lowest_mixture_of_other_formulas": [{"formula": "YMnSi", "space_group": "P4/nmm", "share_of_atoms": 0.75, "formation_energy_eV_per_atom": -0.673, "structure_is_from": "the Materials Project"}, {"formula": "LaMnSi", "space_group": "P4/nmm", "share_of_atoms": 0.25, "formation_energy_eV_per_atom": -0.609, "structure_is_from": "the Materials Project"}], "energy_above_that_mixture_meV_per_atom": 12}, "structure": {"cell": {"a": 4.068, "c": 14.543}, "sites": [["La", "1a", 0, 0, 0], ["Y", "1a", 0, 0, 0.5024], ["Y", "1b", 0.5, 0.5, 0.1668], ["Y", "1b", 0.5, 0.5, 0.6537], ["Mn", "2c", 0.5, 0, 0.334], ["Mn", "2c", 0.5, 0, 0.822], ["Si", "1a", 0, 0, 0.2278], ["Si", "1a", 0, 0, 0.7149], ["Si", "1b", 0.5, 0.5, 0.4417], ["Si", "1b", 0.5, 0.5, 0.9258]], "relaxed_in": "r²SCAN", "before_relaxation": {"source": "a calculated one from the Materials Project", "space_group": "P4mm", "cell": {"a": 3.959, "c": 14.605}, "sites": [["La", "1a", 0, 0, 0], ["Y", "1a", 0, 0, 0.4977], ["Y", "1b", 0.5, 0.5, 0.18], ["Y", "1b", 0.5, 0.5, 0.6656], ["Mn", "2c", 0.5, 0, 0.3372], ["Mn", "2c", 0.5, 0, 0.8247], ["Si", "1a", 0, 0, 0.2406], ["Si", "1a", 0, 0, 0.7273], ["Si", "1b", 0.5, 0.5, 0.4353], ["Si", "1b", 0.5, 0.5, 0.9187]]}}, "notes_on_the_results": {"notes": ["The formation energy is relative to double hcp La, hcp Y (ferromagnetic in r²SCAN, unlike the real metal; the moments lower that metal by about 40 meV per Y atom), antiferromagnetic δ-Mn (lower in r²SCAN than its usual form) and diamond Si."]}, "run_times": {"relaxation_and_ground_state": ["r²SCAN single point, 28 runs: from 11 s (12 atoms, 196 k-points, light settings) to 3.9 min (24 atoms, 100 k-points, spin-polarised, light settings) on 4 vCPUs, summing to 39 min.", "r²SCAN single point, 7 runs (spin-polarised): from 16 s (12 atoms, 196 k-points, light settings) to 39 s (24 atoms, 100 k-points, light settings) on 16 vCPUs, summing to 2.9 min.", "r²SCAN single point (24 atoms, 128 k-points, spin-polarised, light settings): 5 s on one H100 GPU.", "r²SCAN relaxation, 3 runs (12 atoms, spin-polarised): from 35 s (196 k-points, 6 steps) to 45 s (392 k-points, 5 steps) on 16 vCPUs (AMD EPYC), summing to 1.9 min.", "r²SCAN relaxation, 8 runs (spin-polarised): from 64 s (12 atoms, 168 k-points, 3 steps) to 13 min (24 atoms, 100 k-points, 7 steps) on 4 vCPUs, summing to 41 min.", "r²SCAN single point (12 atoms, 196 k-points, spin-polarised, light settings): 61 s on 16 vCPUs (AMD EPYC).", "r²SCAN single point with band energies (24 atoms, 196 k-points, bands at 70 k-points, spin-polarised): 11 min on 4 vCPUs (Intel Xeon Platinum 8124M).", "Together these used 7.7 vCPU-hours and 5 s of an H100."]}}